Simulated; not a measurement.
{"formula": "Na2LiIBr6", "space_group": "P1", "property": "refractive index and optical absorption", "method": {"name": "r²SCAN+rVV10 by independent particles, moved to HSE06's gap, without excitons, local fields, phonons or spin–orbit coupling", "program": "dft", "known_error": "In our tests on 54 crystals with direct gaps over 1.2 eV, it missed the refractive index measured below the gap by 3% on average, while Abbe numbers were about a quarter too high, and absorption near the edge was often only half the measured."}, "notes": ["Local fields, which are strong in a molecule or a molecular ion, would lower the index most along its bonds, and can halve the birefringence. If p, d or f levels of I form a band edge, spin–orbit coupling mixes them, which can brighten a weak or forbidden transition, though not one that parity forbids, and can shrink the spread between polarisations.", "The onsets share the error of HSE06's gap. In our tests on 150 semiconductors to which it gave 1 to 4 eV, HSE06 missed the measured gap by 0.3 eV on average, and was up to about 1 eV too narrow in ionic ones.", "Coordinates of k are in the reciprocal axes of the conventional cell.", "The remaining notes are on the crystal's structure and ground state.", "The gap of a halide in r²SCAN+rVV10 is typically 25 to 35% too narrow, by our tests."], "caution": "Some of these results are doubtful; see the notes after them.", "structure": {"cell": {"a": 6.892, "b": 7.475, "c": 7.525, "alpha": 63.88, "beta": 87.36, "gamma": 65.18}, "sites": [["Na", "1a", 0, 0, 0], ["Na", "1a", 0.5022, 0.9261, 0.5502], ["Li", "1a", 0.1757, 0.5695, 0.6047], ["I", "1a", 0.7027, 0.5561, 0.114], ["Br", "1a", 0.1454, 0.9476, 0.3733], ["Br", "1a", 0.2726, 0.1661, 0.7657], ["Br", "1a", 0.5019, 0.3724, 0.3929], ["Br", "1a", 0.5981, 0.4219, 0.8679], ["Br", "1a", 0.809, 0.73, 0.319], ["Br", "1a", 0.9158, 0.7557, 0.8158]], "relaxed_in": "r²SCAN+rVV10", "starting_structure": "a calculated one from the Alexandria database"}, "values": {"refractive_index_at_long_wavelengths": 2.25, "electronic_permittivity": 5.05, "refractive_index_at_589_nm": 2.66, "refractive_index_at_589_nm_by_polarisation": {"at 59° from a": 1.69, "at 31° from c": 2.77, "at 44° from a": 3.28}, "birefringence_at_long_wavelengths": 0.953, "birefringence_at_589_nm": 1.591, "abbe_number": null, "onset_of_direct_absorption_at_1_per_μm_eV": 2.54, "onset_above_band_gap_eV": 0.16, "onset_of_direct_absorption_at_10_per_μm_eV": 2.66, "direct_absorption_at_589_nm_per_μm": 0, "efficiency_of_an_ideal_solar_cell_0.5_μm_thick_by_direct_absorption_percent": 11.4}, "ground_state": {"method": "r²SCAN+rVV10", "program": "dft", "energy_above_hull_meV_per_atom": 80, "magnetic_order": "none"}, "notes_on_the_results": {"notes": ["Every transition is moved up by 0.67 eV, which makes the least direct gap 2.43 eV, as in HSE06. The band gap in HSE06 is 2.38 eV, and without phonons nothing is absorbed between the two.", "The transition across r²SCAN+rVV10's least direct gap, at the zone-boundary point k = (0.5, 0, 0), is weak: its Kane energy 2|p|²/m is 0.04 eV, as a mean over polarisations. The first transition at that point whose mean Kane energy is 1 eV or more lies 0.51 eV higher.", "Some polarisation reaches 1 per μm at 2.52 eV, and at 2.78 eV all of them do, a spread of 0.25 eV. The first polarisation lies at 24° from b and the last at 58° from b, 80° apart.", "Up to 9 eV, the mean ε₂, smoothed by 0.1 eV, has peaks of 11 at 3.0 eV and 2.4 at 5.1 eV.", "The mean index rises by 0.8794 from 656 to 486 nm, for an Abbe number of 1.9, which doesn't count, since the crystal absorbs at or near those wavelengths.", "Sunlight (AM1.5G) offers 7.8 mA/cm² above the band gap of 2.38 eV, of which a film 500 nm thick on a mirror, with no reflection at its front, absorbs 6.0 by direct transitions. With only the radiative loss of a perfect absorber with that gap, a film's efficiency would be 11.4%.", "Spin–orbit coupling, which is left out, narrows the least direct gap by 0.13 eV, and may move the onsets by as much."]}, "run_times": {"this_property": ["HSE06 single point with band energies (10 atoms, 36 k-points, bands at 6 k-points): 13 s on 16 vCPUs (AMD EPYC).", "r²SCAN+rVV10 single point with independent-particle optics (10 atoms, 4×4×4 k-mesh, 95 bands, k·p interpolation between the k-points): 37 s on 4 vCPUs (AMD EPYC).", "r²SCAN+rVV10 single point with independent-particle optics (10 atoms, 4×4×4 k-mesh, 1 k-point for the optics, 20 empty bands): 72 s on 16 vCPUs (Intel Xeon).", "Together these used 25 vCPU-minutes."]}}